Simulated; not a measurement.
{"formula": "YTa2Co9", "space_group": "R-3m", "property": "Bader charges", "method": {"name": "r²SCAN, with Bader's analysis of the density", "program": "our DFT code", "known_error": "In our tests on over 100 crystals, our DFT code's and VASP's mean charges of an element differed by 0.01 e in the median, and by about 0.3 e at most, in perchlorates, where our DFT code's match a calculation with all the electrons."}, "notes": ["Sites are numbered by element in the order of the structure's list, and are given only where an element's atoms differ by 0.05 e or more.", "A Bader charge is not an oxidation state: in a salt it's usually smaller, and in an alloy it also counts how the atoms share the space.", "Our own script averages the atoms' charges, and gives any maximum of the density on a bond between two like atoms of a non-metal or metalloid to those atoms.", "Electrons between the atoms, as in an electride, count as an atom's unless the density has a maximum there.", "The values leave out spin–orbit coupling.", "The remaining notes are on the crystal's structure and ground state.", "r²SCAN puts the magnetic metals Cr, Fe and Co too low in energy beside many of their compounds, so one that has been made can seem unstable, most of all where that element is among its competing phases.", "r²SCAN can give a metal moments that are too large, or that the real one lacks, and can choose the wrong order."], "structure": {"cell": {"a": 4.815, "c": 23.563}, "sites": [["Y", "3a", 0, 0, 0], ["Ta", "6c", 0, 0, 0.1448], ["Co", "3b", 0, 0, 0.5], ["Co", "6c", 0, 0, 0.333], ["Co", "18h", 0.1654, 0.8346, 0.248]], "relaxed_in": "r²SCAN", "starting_structure": "a calculated one from the Alexandria database"}, "values": {"mean_charges_e": {"Y": 1.64, "Ta": 0.94, "Co": -0.39}, "charges_of_unlike_sites_e": {"Co1": -0.38, "Co2": -0.34, "Co3": -0.41}, "mean_basin_volumes_Å3": {"Y": 13.5, "Ta": 15.1, "Co": 12.7}}, "ground_state": {"method": "r²SCAN", "program": "our DFT code", "energy_above_hull_meV_per_atom": 58, "magnetic_order": "ferromagnetic"}, "run_times": {"this_property": ["Our DFT code, r²SCAN single point with Bader charges (12 atoms, 500 k-points, spin-polarised): 28 s on 16 vCPUs (AMD EPYC)."]}}